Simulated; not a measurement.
{"property": "capture of carriers at a defect's level", "host": "monoclinic HfO₂", "formula": "HfO2", "space_group": "P2_1/c", "defect": "an interstitial N next to an interstitial N", "symbol": "N_i–N_i", "level": "(0/-1)", "series": ["Capture at the levels of N_i–N_i in monoclinic HfO₂", "Capture at the (0/-1) level of N_i in monoclinic HfO₂, alone and with a neighbouring defect"], "method": "Every value is calculated by DFT, and not measured, in our plane-wave PAW DFT code. Each is under its method's name: the screened hybrid HSE06; DD-r²SCAN, which is r²SCAN with a share of 1/ε∞ = 0.22 of unscreened exact exchange; the middle-range hybrid HISS; or plain r²SCAN, whose gap is too narrow. The cell has 144 sites, on r²SCAN's lattice, with one mean-value k-point and smooth cutoffs centred on 510 eV (HSE06 and HISS) and 540 eV (DD-r²SCAN and r²SCAN). Each charge's start came from a search of many sites, shapes and spins in r²SCAN and HSE06, on an earlier build. HSE06 relaxed those starts. To find two states that a downhill path joins, one charge's structure is then given the other charge and relaxed. Each method relaxed both states at those spins, and followed each along the line through the minima, with closed shells kept unpolarised. Lower electronic states were searched for at both minima's structures, and not at the other points. The points take a looser SCF tolerance than the default, which moved a test's energy by under 0.2 meV. Where the carrier leaves its orbital on the defect, the difference of the two curves is extended as a straight line. Levels have Kumagai and Oba's correction (Phys. Rev. B 89, 195205), and count from that method's own band edges. The ions beyond the cell are added, as a second vibration that a point charge displaces, to the relaxation energies, Huang–Rhys factors, light, barriers and cross-sections. Cross-sections follow Alkauskas, Yan and Van de Walle (Phys. Rev. B 90, 075202), on each method's anharmonic curves. All take HSE06's electron–phonon coupling with the bands within 26 meV of the edge, uncorrected for the cell's charge, and a point charge's Sommerfeld factor at HSE06's harmonic mean mass. That analysis is by our own code. There is no spin–orbit coupling, dispersion term, vibrational entropy or narrowing of the gap by vibrations.", "lab_check": {"result": "This kind missed most of the marks that were set before it was compared with measurements. Only its levels passed. The figures are HSE06's, mostly for Si, Ge and GaN, and no gate oxide or silicon nitride was checked.", "levels": "Passed in HSE06 and DD-r²SCAN, and missed in the other two. 55 of 57 were found, and missed by 0.13 eV on average (10% of the gap), and by up to 0.67. DD-r²SCAN's missed by 0.13, HISS's by 0.18 and r²SCAN's by 0.28. Differences within a host missed by 0.14 eV, which is 90% of their mean size, though those over 0.2 eV had the right sign in 93% of pairs. The only three in oxides (Ga₂O₃ and ZnO) were all about 0.4 eV too shallow (34 to 71% of their depth). HSE06's gaps of GaN and AlN are 8% too narrow, and the other hybrids' 5 to 16% too wide. Oxides' gaps may be further off.", "relaxation_energies": "Missed. 20 were too large by 0.17 eV on average (53% of the measured mean), as an offset and not a factor, and the other hybrids' were larger still. In GaN about 0.07 eV of that comes from how the measured ones are defined. Changes within a host were good to 28%, and those over 0.1 eV had the right sign in 96% of pairs. Ten phonon energies were 37% too low, largely as they leave out the ions beyond the cell.", "light": "Missed. All 16 energies were too low, by 0.45 eV on average (17%; DD-r²SCAN's missed by 12% and HISS's by 11%) and by up to 1.3 in ZnO, though changes over 0.2 eV within a host all had the right sign. Ten widths in GaN were within 11% on average, but their order was unreliable.", "cross_sections": "Missed badly. 30 of 44 got a value. The 16 that release under three times their relaxation energy were off by a median factor of 10, and by up to 10⁵. The other 14 were off by a median factor of about 6,000, and by up to 10¹⁰ or more, nearly all too low, as were all 7 at attractive centres.", "barriers": "Missed. The cross-sections' own had a value for only 11, which missed by 0.02 eV on average, or as much as their size. Of the 16 classical barriers on the curves, 8 were under 0.1 eV, and the rest were 0.12 to 2.3 eV. So a high barrier or a small cross-section here doesn't show that the real capture is slow."}, "known_error": "A random sample, of 69 levels of 25 defects, was repeated in HSE06 in a cell about twice as large, at one k-point. In gaps over 2 eV the levels moved by 0.3% of the gap on average, the relaxation energies by 1.5% of their mean and the barriers by 5% of theirs. In narrower gaps those were 1.3%, 7% and 27%, the last mostly in a few cases. Cross-sections typically moved under twofold, but at worst by over 10⁵ (in Ge). By the later, fuller set of those repeats, about one in nine distances between the minima, and one in seven Huang–Rhys factors, moved by 10% or more. Searching 26 crossings in all coordinates changed their barriers by about 20% of their mean, and lowered 5 by over 0.1 eV. In a small cell, VASP's HSE06 repeated 172 sums of the two relaxation energies to 0.3% of their mean in the wider gaps, and to 0.5% in the narrower. In one more it ended in another electronic state, and was 55% higher. A barrier that rests on an extended curve is rough. Searching 61 defects again, with three times the random moves, found a lower state at 7 of their 183 stable charges (4%).", "definitions": "Q is the mass-weighted distance along the straight line from the higher charge's minimum (x = 0) to the lower's (x = 1). A charge's relaxation energy is its energy at the other's structure above its own minimum. Its phonon energy is from the cell's curvature along Q about that minimum, and its Huang–Rhys factor counts the phonons in its relaxation. A barrier on the curves is the least classical energy at which the two states meet, with the carrier at its band's edge. Tunnelling or a crossing off the line can make a real activation energy far lower, and a repulsive centre's field adds to it. Marcus's is (released − λ)²/4λ, for the mean relaxation energy λ, where the two are within twofold. A capture is inverted if it releases more than the final charge's relaxation energy. Light's energies are vertical ones, between the level and that band's edge. They're given where they lie in the gap and both charges keep the carrier on the defect, and don't show that it glows. A width is at half height, for a Gaussian. It takes one vibration along the line for all those in the cell, and so is narrower than they would give wherever soft and stiff ones both take part. A cross-section is for direct capture by many phonons alone, into one final structure, and is the coefficient over √(3kT/m), with the density-of-states mass. It leaves out capture through excited or hydrogen-like states, other vibrations, Auger capture and light, so a real one can be far larger. The carrier is taken to be in its band, though many oxides trap holes by themselves. A host's atom between the sites, with an empty site beside it, has sometimes just swung aside by about 1 Å, with its bonds whole. A small v is a vacancy.", "notes_with_values_in_HSE06_unless_they_name_another_method": ["In this host HSE06 traps a hole with no defect, about 0.11 eV from its band's edge. So a defect binds one only by as much as its level is deeper than that.", "Some of these results are doubtful; see the notes after them."], "band_gap_eV": {"HSE06": 5.72, "DD-r²SCAN": 6.58, "HISS": 6.58, "r²SCAN": 4.59}, "level_above_valence_band_eV": {"HSE06": 3.35, "DD-r²SCAN": 3.76, "HISS": 3.91, "r²SCAN": 2.59}, "distance_between_the_minima_u½Å": {"HSE06": 5.1, "DD-r²SCAN": 5.07, "HISS": 5.06, "r²SCAN": 5.14}, "longest_move_of_an_atom_Å": {"HSE06": 0.81, "DD-r²SCAN": 0.81, "HISS": 0.81, "r²SCAN": 0.82}, "part_of_each_relaxation_energy_from_ions_beyond_the_cell_eV": 0.28, "states": [{"charge": 0, "net_spin_μB": 0, "structure_in_HSE06": "One N lies between the sites, with 1 N at 1.10 Å, 6 O at 2.17 to 2.71 Å and 3 Hf at 2.29 to 2.91 Å. One N lies between the sites, with 1 N at 1.10 Å, 7 O at 2.13 to 2.73 Å and 4 Hf at 2.42 to 2.78 Å. Those two atoms are 1.10 Å apart. Only an atom's twelve nearest neighbours are counted, and others may be as near as the last.", "relaxation_energy_eV": {"HSE06": 1.64, "DD-r²SCAN": 1.7, "HISS": 1.79, "r²SCAN": 1.48}, "phonon_energy_meV": {"HSE06": 31, "DD-r²SCAN": 31, "HISS": 32, "r²SCAN": 28}, "Huang_Rhys_factor": {"HSE06": 47.0, "DD-r²SCAN": 49.0, "HISS": 50.0, "r²SCAN": 46.0}}, {"charge": -1, "net_spin_μB": 1, "structure_in_HSE06": "One N lies between the sites, with 1 N at 1.14 Å, 3 Hf at 2.12 to 2.82 Å and 5 O at 2.18 to 2.57 Å. One N lies between the sites, with 1 N at 1.14 Å, 3 Hf at 2.12 to 2.82 Å and 5 O at 2.18 to 2.57 Å. Those two atoms are 1.14 Å apart.", "relaxation_energy_eV": {"HSE06": 1.65, "DD-r²SCAN": 1.69, "HISS": 1.78, "r²SCAN": 1.56}, "phonon_energy_meV": {"HSE06": 40, "DD-r²SCAN": 40, "HISS": 41, "r²SCAN": 38}, "Huang_Rhys_factor": {"HSE06": 37.0, "DD-r²SCAN": 38.0, "HISS": 40.0, "r²SCAN": 37.0}}], "electron_capture": {"reaction": "N_i–N_i(0) + e⁻ → N_i–N_i(-1)", "centre": "neutral", "energy_released_eV": {"HSE06": 2.37, "DD-r²SCAN": 2.82, "HISS": 2.66, "r²SCAN": 2.0}, "barrier_on_the_curves_eV": {"HSE06": "not found, as the level stops moving", "DD-r²SCAN": "not found, as the level stops moving", "HISS": "not found, as the level stops moving", "r²SCAN": "not found, as the level stops moving"}, "Marcus's_barrier_eV": {"HSE06": 0.08, "DD-r²SCAN": 0.19, "HISS": 0.11, "r²SCAN": 0.04}, "emitted_light_eV": {"HSE06": 0.73, "DD-r²SCAN": 1.13, "HISS": 0.88, "r²SCAN": 0.44}, "absorbed_light_that_frees_the_carrier_eV": {"HSE06": 4.02, "DD-r²SCAN": 4.52, "HISS": 4.45, "r²SCAN": 3.47}, "no_cross_section": "The curves give none."}, "hole_capture": {"reaction": "N_i–N_i(-1) + h⁺ → N_i–N_i(0)", "centre": "attractive", "energy_released_eV": {"HSE06": 3.35, "DD-r²SCAN": 3.76, "HISS": 3.91, "r²SCAN": 2.59}, "Marcus's_barrier_eV": {"HSE06": 0.44, "DD-r²SCAN": 0.63, "HISS": 0.63, "r²SCAN": 0.19}, "emitted_light_eV": {"HSE06": 1.7, "DD-r²SCAN": 2.06, "HISS": 2.12, "r²SCAN": 1.11}, "its_width_at_0_K_eV": {"HSE06": 0.52, "DD-r²SCAN": 0.53, "HISS": 0.55, "r²SCAN": 0.49}, "absorbed_light_that_frees_the_carrier_eV": {"HSE06": 4.99, "DD-r²SCAN": 5.45, "HISS": 5.7, "r²SCAN": 4.14}, "doubts_on_the_cross_section": "With the coupling at N_i–N_i(-1) instead, HSE06 gives 3.2e-24 cm². An attractive centre often captures much faster through its hydrogen-like states.", "direct_multiphonon_cross_section_at_300_K_cm²": {"HSE06": 2.6e-19, "DD-r²SCAN": 5.4e-22, "HISS": 4.5e-22, "r²SCAN": 1e-15}, "its_range_among_the_hybrids_in_decades": 2.8, "in_HSE06": {"coupling_eV_per_u½Å": 0.066, "coupling_taken_at": "N_i–N_i(0)", "Sommerfeld_factor_at_300_K": 15.0, "coefficient_at_300_K_cm³_per_s": 1.7e-12, "cross_section_cm²": {"150 K": 8.8e-20, "450 K": 1.4e-18}, "its_activation_energy_near_300_K_eV": 0.08}}, "agreement_between_methods": {"the_level_lies": {"in the gap's upper half": "HSE06, DD-r²SCAN, HISS and r²SCAN"}, "the_electron's_capture_is": {"inverted": "HSE06, DD-r²SCAN, HISS and r²SCAN"}, "the_hole's_capture_is": {"inverted": "HSE06, DD-r²SCAN, HISS and r²SCAN"}, "range_of_λ_among_the_hybrids_as_percent_of_its_mean": 8}, "atoms_in_HSE06": {"orbital_that_takes_the_carrier": "By Löwdin's projections at x = 0.43 and one k-point, which can make like atoms differ, it has 30% on N1 (mostly p), 28% on N2 (mostly p), 11% on Hf1 (mostly d) and 10% on Hf3 (mostly d), and 1% on the half of the atoms that is furthest from the defect.", "bonds_and_near_distances_that_change_most_Å_from_0_to_-1": ["Hf6–N1 2.984 → 3.678", "Hf4–N1 2.672 → 3.271", "Hf5–N2 2.910 → 2.438", "Hf3–N1 2.561 → 2.118", "Hf7–N1 2.986 → 3.303", "Hf2–N2 2.959 → 3.275"], "columns": "atom | place at x = 0, in Å from the defect's middle | move to x = 1, in Å | moments at x = 0 and 1, in μB | Bader charges likewise", "nearest_atoms": ["N1 | -0.45 -0.07 -0.32 | 0.35 -0.15 0.72 | 0.00 0.31 | -0.16 -0.38", "N2 | 0.45 0.07 0.32 | 0.52 0.14 0.20 | 0.00 0.31 | -0.12 -0.38", "O1 | 0.62 -1.29 -1.70 | -0.04 0.15 0.06 | 0.00 0.02 | -1.32 -1.35", "O2 | 1.09 1.98 -0.49 | 0.03 0.07 -0.16 | 0.00 0.00 | -1.32 -1.33", "O4 | 0.40 1.01 2.40 | -0.11 0.12 0.16 | 0.00 0.02 | -1.33 -1.35", "Hf1 | 2.19 0.18 -1.16 | -0.02 0.00 -0.06 | 0.00 0.10 | 2.76 2.72", "O5 | -0.15 -1.89 1.43 | -0.10 -0.17 0.14 | 0.00 0.00 | -1.35 -1.33", "Hf2 | -0.79 -2.44 -0.62 | 0.02 0.10 0.05 | 0.00 0.04 | 2.77 2.76", "O6 | -2.42 -1.30 0.40 | -0.01 0.02 -0.01 | 0.00 0.00 | -1.40 -1.40", "O7 | -1.43 1.37 -2.04 | 0.03 -0.07 0.03 | 0.00 0.00 | -1.40 -1.42", "Hf3 | -1.28 -0.23 2.10 | -0.03 0.04 0.04 | 0.00 0.10 | 2.75 2.72", "Hf4 | -3.00 0.21 -1.04 | 0.00 0.00 0.01 | 0.00 0.00 | 2.78 2.77", "O8 | 2.76 -1.29 0.32 | 0.04 -0.03 0.00 | 0.00 0.00 | -1.40 -1.39", "Hf5 | 1.67 2.42 1.53 | -0.03 -0.08 -0.04 | 0.00 0.04 | 2.77 2.76", "Hf6 | -0.34 -0.29 -3.29 | -0.01 0.02 0.02 | 0.00 0.00 | 2.76 2.76", "Hf7 | -0.78 2.88 -0.65 | 0.02 -0.04 -0.02 | 0.00 0.00 | 2.75 2.75"]}, "curves_in_HSE06": {"columns": "x | Q in u½Å | the cell's energy in eV above its own minimum, of N_i–N_i(0) | of N_i–N_i(-1). Brackets mark a point that the curve leaves out, as one charge's electrons are changing their state there or before it, and a dash one that wasn't obtained.", "points": ["-0.70 | -3.59 | 2.601 | –", "-0.54 | -2.76 | 1.418 | –", "-0.38 | -1.93 | 0.627 | (1.413)", "-0.25 | -1.29 | 0.252 | (1.347)", "0.00 | 0.00 | 0.000 | 1.363", "0.14 | 0.73 | 0.049 | 1.324", "0.29 | 1.46 | 0.160 | 1.207", "0.43 | 2.19 | 0.295 | 0.970", "0.57 | 2.91 | 0.448 | 0.657", "0.71 | 3.64 | 0.644 | 0.340", "0.86 | 4.37 | 0.931 | 0.096", "1.00 | 5.10 | 1.359 | 0.000", "1.18 | 6.00 | 2.144 | 0.174", "1.33 | 6.76 | 3.025 | 0.608", "1.49 | 7.60 | 4.185 | 1.387", "1.68 | 8.54 | (5.536) | 2.556"]}, "host_crystal": {"primitive_cell_Å": ["5.1136 0.0000 -0.0068", "0.0000 5.1816 0.0000", "-0.8647 0.0000 5.2237"], "supercell_matrix": [[-1, 2, -1], [1, 2, 1], [2, -1, -1]], "nearest_image_Å": 12.4, "means_over_directions_in_r²SCAN": {"optical_permittivity": 4.55, "static_permittivity": 17.6, "mean_longitudinal_optical_phonon_meV": 83}, "masses_of_one_band_and_valley_in_HSE06": {"electron": {"density_of_states": 1.6, "harmonic_mean": 1.3}, "hole": {"density_of_states": 3.1, "harmonic_mean": 2.7}}}, "notes_on_the_results": {"notes_with_values_in_HSE06_unless_they_name_another_method": ["In HSE06, DD-r²SCAN, HISS and r²SCAN the level stops moving along the line before it reaches the conduction band. An excited state, which an extended curve may follow, or other motions could still take it there, so this doesn't show that electrons are captured slowly.", "In HSE06, DD-r²SCAN, HISS and r²SCAN an atom moves by over 0.6 Å, so one straight vibration describes the change only roughly."]}, "run_times": ["HSE06 relaxation and search for lower electronic states in our DFT code, 3 runs (146 atoms): 30 to 40 s each on one H100.", "HSE06 in our DFT code: both charges' relaxations, the points of both curves, and the searches for lower electronic states (146 atoms): 311 s on one H100.", "HSE06 relaxation of the perfect supercell, and band edges in the primitive cell, in our DFT code (144 atoms): 19 s on one H200.", "HSE06 electron–phonon couplings with the band edges in our DFT code (146 atoms): 159 s on one H100.", "DD-r²SCAN in our DFT code: both charges' relaxations, the points of both curves, and the searches for lower electronic states (146 atoms): 365 s on one H100.", "DD-r²SCAN relaxation of the perfect supercell, and band edges in the primitive cell, in our DFT code (144 atoms): 17 s on one H200.", "HISS in our DFT code: both charges' relaxations, the points of both curves, and the searches for lower electronic states (146 atoms): 387 s on one H100.", "HISS relaxation of the perfect supercell, and band edges in the primitive cell, in our DFT code (144 atoms): 49 s on one H200.", "r²SCAN in our DFT code: both charges' relaxations, the points of both curves, and the searches for lower electronic states (146 atoms): 1,590 s on 32 vCPUs (Intel Xeon 6975P-C).", "r²SCAN relaxation of the perfect supercell, and band edges in the primitive cell, in our DFT code (144 atoms): 20 s on 32 vCPUs (AMD EPYC)."]}